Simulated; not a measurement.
{"material": "Co(0001) on Ga₂O₃(100) (β-gallia structure)", "family": "metal films on oxides and halides", "design": {"metal": "Co(0001)", "substrate": "Ga2O3(100)"}, "interface": "Co(0001) on Ga₂O₃(100) (β-gallia structure)", "metal_structure": "hcp", "model": "A clean film on a clean face, at 0 K. It is strained to a common cell with at least six of its atoms to a layer, and never to a smaller one or a multiple of that, even where the two lattices match, so it usually meets the face at many different sites. The work of adhesion is the work to part them, or twice the metal's surface energy if that is less. The contact angle follows from it by the Young–Dupré equation.", "method": "r²SCAN+rVV10 with PAW at 450 eV, in the DFT code. The learned potential PET-MAD searched for the face's reconstruction and the film's placing, and DFT relaxed the lowest that it found, with the ceramic's lower half held and the film's outer layers rigid. There is no dipole correction. Each material's crystal and surface energy, and an insulator's band edges, were calculated once beforehand, and aren't among this design's timed runs.", "check_against_measurements": {"summary": "The work of adhesion was compared with published wetting, mostly read at second hand (Harding 1970, Ogino 1973, Li 1992, Gladkikh 2015, and others). Nearly all is of liquid drops, whose works were divided by 0.78, the median ratio of the liquids' measured tensions to the calculated surface energies. On 46 pairs, changes were 0.73 J/m² off, against 0.84 for predicting none, but changes of substrate alone were no better than predicting none, and Fe, Co and Ni on silica came out about 1 J/m² too low. So the least change is supported only for a change of metal. A single contact angle, fitted to all pairs, does better, at 0.60. Pairs that reacted in the laboratory were left out, though some are allowed here, such as Ti on MgO. The angle was not scored, and the height and the barrier are unchecked. Three pairs that were found later, on Y₂O₃ and BaTiO₃, were missed by 0.4 to 0.6 J/m², and leave those figures nearly as they are. Only 16 of the listed crystals were compared, so the rest are unchecked, as are films of Sb, Bi and compounds.", "properties": {"work of adhesion": {"bar": "missed, with an error in a change of 0.73 J/m² where at most 0.45 was allowed, and 73% of signs right where 80% were needed", "least_change_taken_as_resolved": "0.8 J/m²"}}, "failed": {"a work of adhesion's change between two substrates": "an error in a change of 0.68 J/m², against a bar of 0.45 and 0.60 for predicting no change"}}, "warnings": ["A barrier below about 1 eV may be no barrier at all, since r²SCAN's Fermi level stops near its own conduction edge, which lies up to 0.8 eV below HSE06's.", "The pair was screened for reactions by a potential with no spin, which can miss this metal's."], "work_of_adhesion_J_per_m2": 1.02, "work_to_part_J_per_m2": 1.02, "work_to_part_before_sides_relax_J_per_m2": 1.38, "work_to_part_by_PET_MAD_J_per_m2": 1.18, "contact_angle_degrees": 127, "metal_surface_energy_J_per_m2": 2.55, "ceramic_surface_energy_mean_of_both_faces_J_per_m2": 0.88, "first_layer_above_highest_ceramic_atom_angstrom": 2.24, "first_layer_to_nearest_ceramic_atom": {"Co–O": {"least_angstrom": 2.16, "mean_angstrom": 2.53}, "Co–Ga": {"least_angstrom": 2.53, "mean_angstrom": 3.0}}, "area_angstrom2": 52.7, "film_principal_strains": [0.0313, -0.0284], "angle_as_laid_between_film_shortest_in_plane_bond_and_face_shortest_repeat_degrees": 13.4, "k_mesh": [4, 3, 1], "electron_barrier_with_HSE06_edges_eV": 0.62, "ceramic_HSE06_gap_on_its_mesh_eV": 4.26, "barrier_range_over_the_middle_atoms_eV": 0.55, "barrier_definition": "The bulk's HSE06 conduction edge, lined up on the electrostatic potential at the slab's middle atoms, less the slab's r²SCAN+rVV10 Fermi level. The range is the span of those atoms' line-ups. That span is between single sites of a thin, relaxed slab, and isn't the mean's error. In 101 test designs the innermost atoms alone moved the mean by at most about 0.25 eV.", "bulk_HSE06_and_r2SCAN_edges_seconds_on_16_CPUs": 66, "structure_relaxed_by_PET_MAD": {"cell_angstrom": [[3.032, 5.794, 0.0], [-6.065, 5.794, 0.0], [0.0, 0.0, 28.995]], "elements": ["O", "O", "O", "O", "O", "O", "Ga", "Ga", "Ga", "Ga", "Ga", "Ga", "O", "O", "O", "O", "O", "O", "Ga", "Ga", "Ga", "Ga", "Ga", "Ga", "O", "O", "O", "O", "O", "O", "O", "O", "O", "O", "O", "O", "Ga", "Ga", "Ga", "Ga", "Ga", "Ga", "O", "O", "O", "O", "O", "O", "Ga", "Ga", "Ga", "Ga", "Ga", "Ga", "O", "O", "O", "O", "O", "O", "Co", "Co", "Co", "Co", "Co", "Co", "Co", "Co", "Co", "Co", "Co", "Co", "Co", "Co", "Co", "Co", "Co", "Co", "Co", "Co", "Co", "Co", "Co", "Co", "Co", "Co", "Co", "Co", "Co", "Co", "Co", "Co", "Co", "Co", "Co", "Co", "Co", "Co", "Co", "Co"], "positions_angstrom": [[-3.034, 11.416, 5.5], [-0.001, 5.622, 5.5], [-3.034, 5.622, 5.5], [-3.031, 8.907, 5.521], [0.002, 3.113, 5.521], [-3.031, 3.113, 5.521], [-4.549, 4.37, 5.765], [1.515, 4.37, 5.765], [-1.517, 4.37, 5.765], [-3.031, 7.26, 6.404], [0.001, 1.465, 6.404], [0.001, 7.26, 6.404], [-1.515, 7.25, 7.475], [-4.548, 7.25, 7.475], [-1.515, 1.456, 7.475], [-4.548, 4.403, 7.658], [1.517, 4.403, 7.658], [-1.515, 4.403, 7.658], [-3.032, 10.16, 8.669], [0.001, 4.366, 8.669], [-3.032, 4.366, 8.669], [-1.516, 7.35, 9.451], [-4.548, 7.35, 9.451], [-1.516, 1.556, 9.451], [-3.032, 8.558, 9.529], [0.0, 2.764, 9.529], [0.0, 8.558, 9.529], [-3.032, 5.952, 9.618], [0.0, 0.158, 9.618], [0.0, 5.952, 9.618], [-1.511, 7.126, 11.493], [-4.545, 7.119, 11.488], [1.509, 7.118, 11.483], [-4.553, 4.505, 11.587], [1.52, 4.512, 11.562], [-1.518, 4.512, 11.585], [-3.036, 11.52, 11.598], [0.002, 5.726, 11.599], [-3.034, 5.722, 11.581], [-1.516, 8.7, 12.477], [1.538, 2.914, 12.441], [-1.537, 2.903, 12.449], [-3.03, 8.708, 13.564], [0.003, 2.882, 13.481], [-0.005, 8.665, 13.567], [-3.031, 5.844, 13.52], [-0.021, 0.028, 13.568], [0.019, 5.842, 13.57], [-1.524, 5.788, 14.539], [-4.541, 5.828, 14.534], [1.515, 5.806, 14.619], [-3.035, 8.708, 15.506], [0.002, 2.9, 15.385], [-3.036, 2.899, 15.511], [-1.437, 10.101, 15.574], [1.457, 4.212, 15.571], [-1.5, 4.216, 15.516], [-1.6, 7.299, 15.6], [-4.561, 7.383, 15.542], [-1.46, 1.6, 15.586], [-2.773, 8.989, 17.835], [-3.342, 11.291, 17.76], [-5.782, 11.907, 17.75], [-1.517, 13.012, 17.537], [-4.02, 13.546, 17.557], [-6.322, 14.22, 17.847], [-2.079, 15.447, 17.558], [-4.538, 15.953, 17.518], [-1.054, 10.623, 17.509], [-5.058, 18.358, 17.532], [-1.338, 9.408, 19.622], [-1.919, 11.702, 19.515], [-4.392, 12.287, 19.594], [-0.175, 13.37, 19.552], [-2.558, 14.001, 19.47], [-4.905, 14.617, 19.556], [-3.823, 9.956, 19.623], [-3.191, 16.301, 19.522], [-5.609, 16.895, 19.431], [-6.871, 12.812, 19.602], [-2.748, 8.985, 21.491], [-3.355, 11.302, 21.491], [-5.78, 11.882, 21.491], [-1.535, 13.041, 21.491], [-3.961, 13.62, 21.491], [-6.387, 14.2, 21.491], [-2.142, 15.358, 21.491], [-4.568, 15.938, 21.491], [-0.929, 10.723, 21.491], [-5.174, 18.256, 21.491], [-1.333, 9.371, 23.495], [-1.94, 11.689, 23.495], [-4.365, 12.268, 23.495], [-0.12, 13.427, 23.495], [-2.546, 14.006, 23.495], [-4.972, 14.586, 23.495], [-3.759, 9.95, 23.495], [-3.152, 16.324, 23.495], [-5.578, 16.904, 23.495], [-6.791, 12.848, 23.495]]}, "structure_relaxed_by_DFT": {"cell_angstrom": [[3.032, 5.794, 0.0], [-6.065, 5.794, 0.0], [0.0, 0.0, 28.995]], "elements": ["O", "O", "O", "O", "O", "O", "Ga", "Ga", "Ga", "Ga", "Ga", "Ga", "O", "O", "O", "O", "O", "O", "Ga", "Ga", "Ga", "Ga", "Ga", "Ga", "O", "O", "O", "O", "O", "O", "O", "O", "O", "O", "O", "O", "Ga", "Ga", "Ga", "Ga", "Ga", "Ga", "O", "O", "O", "O", "O", "O", "Ga", "Ga", "Ga", "Ga", "Ga", "Ga", "O", "O", "O", "O", "O", "O", "Co", "Co", "Co", "Co", "Co", "Co", "Co", "Co", "Co", "Co", "Co", "Co", "Co", "Co", "Co", "Co", "Co", "Co", "Co", "Co", "Co", "Co", "Co", "Co", "Co", "Co", "Co", "Co", "Co", "Co", "Co", "Co", "Co", "Co", "Co", "Co", "Co", "Co", "Co", "Co"], "positions_angstrom": [[-3.034, 11.416, 5.5], [-0.001, 5.622, 5.5], [-3.034, 5.622, 5.5], [-3.031, 8.907, 5.521], [0.002, 3.113, 5.521], [-3.031, 3.113, 5.521], [-4.549, 4.37, 5.765], [1.515, 4.37, 5.765], [-1.517, 4.37, 5.765], [-3.031, 7.26, 6.404], [0.001, 1.465, 6.404], [0.001, 7.26, 6.404], [-1.515, 7.25, 7.475], [-4.548, 7.25, 7.475], [-1.515, 1.456, 7.475], [-4.548, 4.403, 7.658], [1.517, 4.403, 7.658], [-1.515, 4.403, 7.658], [-3.032, 10.16, 8.669], [0.001, 4.366, 8.669], [-3.032, 4.366, 8.669], [-1.516, 7.35, 9.451], [-4.548, 7.35, 9.451], [-1.516, 1.556, 9.451], [-3.032, 8.558, 9.529], [0.0, 2.764, 9.529], [0.0, 8.558, 9.529], [-3.032, 5.952, 9.618], [0.0, 0.158, 9.618], [0.0, 5.952, 9.618], [-1.515, 7.127, 11.459], [-4.547, 7.121, 11.453], [1.512, 7.122, 11.452], [-4.551, 4.506, 11.537], [1.518, 4.511, 11.519], [-1.519, 4.512, 11.533], [-3.034, 11.516, 11.605], [0.001, 5.723, 11.604], [-3.035, 5.722, 11.598], [-1.515, 8.708, 12.453], [1.528, 2.918, 12.422], [-1.532, 2.912, 12.43], [-3.035, 8.698, 13.495], [0.0, 2.893, 13.444], [-0.001, 8.681, 13.504], [-3.037, 5.837, 13.518], [-0.012, 0.032, 13.534], [0.011, 5.84, 13.534], [-1.519, 5.812, 14.54], [-4.55, 5.812, 14.548], [1.516, 5.813, 14.583], [-3.039, 8.699, 15.446], [-0.0, 2.912, 15.361], [-3.031, 2.913, 15.463], [-1.494, 10.049, 15.544], [1.482, 4.212, 15.527], [-1.496, 4.225, 15.495], [-1.552, 7.359, 15.549], [-4.57, 7.395, 15.513], [-1.48, 1.612, 15.542], [-2.739, 9.011, 17.952], [-3.371, 11.32, 17.902], [-5.807, 11.923, 17.9], [-1.53, 13.067, 17.673], [-4.019, 13.605, 17.742], [-6.383, 14.243, 17.962], [-2.09, 15.427, 17.749], [-4.586, 15.963, 17.656], [-0.997, 10.682, 17.711], [-5.129, 18.349, 17.689], [-1.388, 9.436, 19.812], [-1.984, 11.726, 19.707], [-4.439, 12.314, 19.768], [-0.207, 13.418, 19.734], [-2.606, 14.023, 19.659], [-4.993, 14.628, 19.755], [-3.859, 9.973, 19.783], [-3.233, 16.325, 19.704], [-5.645, 16.92, 19.614], [-6.911, 12.859, 19.776], [-2.723, 9.001, 21.788], [-3.329, 11.319, 21.788], [-5.755, 11.898, 21.788], [-1.51, 13.057, 21.788], [-3.936, 13.637, 21.788], [-6.361, 14.216, 21.788], [-2.116, 15.375, 21.788], [-4.542, 15.954, 21.788], [-0.903, 10.74, 21.788], [-5.148, 18.272, 21.788], [-1.308, 9.388, 23.792], [-1.914, 11.705, 23.792], [-4.34, 12.285, 23.792], [-0.095, 13.444, 23.792], [-2.52, 14.023, 23.792], [-4.946, 14.602, 23.792], [-3.733, 9.967, 23.792], [-3.127, 16.341, 23.792], [-5.553, 16.92, 23.792], [-6.766, 12.864, 23.792]]}, "run_times": ["search of a film's placings with PET-MAD (100 atoms): 75 s on 16 vCPUs (AMD EPYC).", "r²SCAN+rVV10 relaxation of a slab, 5 runs (40 to 100 atoms): 38 to 680 s each on 16 vCPUs (AMD EPYC, Intel Xeon).", "r²SCAN+rVV10 levels of a slab (100 atoms): 174 s on 16 vCPUs (Intel Xeon)."]}